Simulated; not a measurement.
{"title": "Al dissolved in Mo₃Si", "series": ["Al in silicides, between the sites", "Al in silicides, on a metal's site", "Al in silicides, on a non-metal's site", "Guests in Mo₃Si, between the sites", "Guests in Mo₃Si, on the Mo site", "Guests in Mo₃Si, on the Si site"], "method": "Plane-wave PAW DFT in our DFT code, in a neutral periodic cell of the ideal crystal, of fixed size, at 0 K, with no zero-point energy or spin–orbit coupling. The learned potential PET-MAD-S 1.6 proposed starting structures, and gives none of the values. r²SCAN relaxed them with quicker settings: a 2×2×2 k-mesh, a smearing of 0.2 eV, coarser grids, larger cores for a host's late metals, and plane waves that fade out around 390 eV. r²SCAN's energies are single points at those structures, on a 5×5×5 mesh (interpolated from a coarser one) with that cutoff at 450 eV and a search for lower electronic and magnetic states, and are extrapolated from a smearing of 0.1 eV to none. PBEsol, RPBE and optB86b-vdW gave single points on the coarse mesh, with spin only where r²SCAN has moments and with those structures stretched to each one's own lattice, and take r²SCAN's correction for the mesh.", "definitions": "A solution energy is that of putting one guest atom in the crystal, and is positive where that costs energy. The guest comes from face-centred cubic Al. A removed host atom goes to a reservoir at either of two limits. Each is where the host meets that pure element (body-centred cubic Mo; diamond-cubic Si) or, if that comes first, where the other element's vacancies cost nothing. Each method has its own limits, which are named as in r²SCAN. These are outer bounds, which ignore antisites, the host's other compounds and any that the guest would form. A relaxation volume is by how much the defect would swell a free crystal, from the cell's pressure. The strain energy is roughly what that swelling would take off the solution energy, and hasn't been taken off. A route's highest saddle includes the making of any vacancy, and so is its activation energy in equilibrium, along its easiest direction. Routes and sites that aren't listed aren't compared, and may be lower.", "known_errors": "These solution energies haven't been checked against measurements. Interstitials' barriers in compounds haven't been checked against measurements. In compounds, activation energies were on average 51% off the measured ones, and 9 of 10 were too high. That misses our mark for the values. In tests, a final mesh 1.6 times as dense moved 9 solution energies by 0.03 eV on average (0.9% of their size, and 0.06 eV at most). Cells of twice the size moved 15 solution energies by 0.05 eV on average (1.4% of their size, and 0.19 eV at most). VASP in our DFT code's place moved 9 solution energies by 0.01 eV on average (0.3% of their size, and 0.03 eV at most).", "doubts": ["Some of these results are doubtful; see the notes after them."], "host": {"name": "Mo₃Si", "structure": "Cr₃Si type (A15)", "space_group": "Pm-3n (223)", "r²SCAN lattice constants, Å": [4.884, 4.884, 4.884], "r²SCAN bulk modulus, GPa": 264, "supercell": "128 sites, at least 13.81 Å from their images", "formation energy, eV per atom": {"r²SCAN": -0.33, "PBEsol": -0.37, "RPBE": -0.31, "optB86b-vdW": -0.31}, "r²SCAN mean Bader charges, e": {"Mo": 0.21, "Si": -0.62}, "r²SCAN chemical potentials, in eV from the pure elements'": {"Mo-rich": {"Mo": 0.0, "Si": -1.32}, "Si-rich": {"Mo": -0.44, "Si": 0.0}}}, "sites": {"on the Mo site": {"solution energy, eV": {"against pure Mo": {"r²SCAN": 0.91, "PBEsol": 0.98, "RPBE": 0.9, "optB86b-vdW": 0.95}, "Mo-rich": {"r²SCAN": 0.91, "PBEsol": 0.98, "RPBE": 0.9, "optB86b-vdW": 0.95}, "Si-rich": {"r²SCAN": 0.47, "PBEsol": 0.49, "RPBE": 0.49, "optB86b-vdW": 0.54}}, "agreement": "r²SCAN, PBEsol, RPBE and optB86b-vdW put its value against pure Mo from 0.90 to 0.98 eV, a spread of 9% of r²SCAN's value.", "in r²SCAN": {"guest's nearest atoms' distances, Å": {"Mo": [2.45, 2.45, 2.98, 2.98, 2.98, 2.98, 2.98, 2.98, 2.98, 2.98], "Si": [2.71, 2.71, 2.71, 2.71]}, "guest's Bader charge, e": 2.01, "guest's Bader volume, Å³": 5.4, "guest's moment, μB": 0.0, "relaxation volume, Å³": -0.1, "those distances in the perfect crystal, Å": {"Mo": [2.44, 2.44, 2.99, 2.99, 2.99, 2.99, 2.99, 2.99, 2.99, 2.99], "Si": [2.73, 2.73, 2.73, 2.73]}, "guest's distance from the site, Å": 0.0, "largest move of a host atom, Å": 0.02, "strain energy of the fixed cell, eV": 0.0, "atoms around the guest (x y z from it, Å)": "Mo 2.45 0.00 0.00; Mo -2.45 0.00 0.00; Si 1.22 2.42 0.00; Si 1.22 -2.42 0.00; Si -1.22 0.00 -2.42; Si -1.22 0.00 2.42; Mo -1.22 2.42 -1.23; Mo -1.22 2.42 1.23; Mo -1.22 -2.42 1.23; Mo -1.22 -2.42 -1.23; Mo 1.22 -1.23 -2.43; Mo 1.22 1.23 -2.43; Mo 1.22 1.23 2.43; Mo 1.22 -1.23 2.43"}}, "on the Si site": {"solution energy, eV": {"against pure Si": {"r²SCAN": 0.22, "PBEsol": 0.46, "RPBE": 0.24, "optB86b-vdW": 0.25}, "Mo-rich": {"r²SCAN": -1.1, "PBEsol": -1.02, "RPBE": -0.99, "optB86b-vdW": -0.98}, "Si-rich": {"r²SCAN": 0.22, "PBEsol": 0.46, "RPBE": 0.24, "optB86b-vdW": 0.25}}, "agreement": "r²SCAN, PBEsol, RPBE and optB86b-vdW put its value against pure Si from 0.22 to 0.46 eV, a spread of 109% of r²SCAN's value.", "in r²SCAN": {"guest's nearest atoms' distances, Å": {"Mo": [2.75, 2.75, 2.75, 2.75, 2.75, 2.75, 2.75, 2.75, 2.75, 2.75, 2.75, 2.75]}, "guest's Bader charge, e": 1.38, "guest's Bader volume, Å³": 7.4, "guest's moment, μB": 0.0, "relaxation volume, Å³": 2.2, "those distances in the perfect crystal, Å": {"Mo": [2.73, 2.73, 2.73, 2.73, 2.73, 2.73, 2.73, 2.73, 2.73, 2.73, 2.73, 2.73]}, "guest's distance from the site, Å": 0.0, "largest move of a host atom, Å": 0.02, "strain energy of the fixed cell, eV": 0.0, "atoms around the guest (x y z from it, Å)": "Mo 2.46 1.22 0.00; Mo -2.46 -1.22 0.00; Mo -2.46 1.22 0.00; Mo 2.46 -1.22 0.00; Mo 1.22 0.00 2.46; Mo -1.23 0.00 2.46; Mo -1.22 0.00 -2.46; Mo 0.00 2.46 1.22; Mo 1.22 0.00 -2.46; Mo 0.00 -2.46 1.22; Mo 0.00 2.46 -1.22; Mo 0.00 -2.46 -1.22"}}, "added, as an interstitial": {"solution energy, eV": {"r²SCAN": 6.03, "PBEsol": 6.04, "RPBE": 5.53, "optB86b-vdW": 5.72}, "agreement": "r²SCAN, PBEsol, RPBE and optB86b-vdW put it from 5.53 to 6.04 eV, a spread of 8% of r²SCAN's value.", "in r²SCAN": {"form": "The guest is on a site of Si, 0.13 Å from its centre. Empty or shared site: Mo (2.9 Å from the guest). An atom of Si (2.4 Å from the guest) lies off the sites, 2.29 Å from an atom of Mo. An atom of Mo (3.9 Å from the guest) lies off the sites, 2.29 Å from an atom of Si.", "guest's nearest atoms' distances, Å": {"Si": [2.42], "Mo": [2.65, 2.69, 2.7, 2.71, 2.71, 2.77, 2.78, 2.78, 2.85, 2.87, 2.88]}, "guest's Bader charge, e": 1.48, "guest's Bader volume, Å³": 7.0, "guest's moment, μB": 0.0, "relaxation volume, Å³": 22.8, "atoms around the guest (x y z from it, Å)": "Si -0.66 -1.30 -1.93; Mo -0.02 1.16 2.38; Mo 1.21 2.40 -0.11; Mo 2.46 -0.07 1.12; Mo -0.02 -1.30 2.38; Mo -1.25 2.40 -0.11; Mo -2.52 -0.05 1.16; Mo 1.20 -2.51 -0.11; Mo 0.03 1.10 -2.56; Mo 2.53 -0.01 -1.31; Mo -1.29 -2.56 0.01; Mo -2.58 -0.02 -1.27", "strain energy of the fixed cell, eV": 0.23}}}, "compared": {"Mo-rich": {"lowest of these sites": {"r²SCAN": "Si site", "PBEsol": "Si site", "RPBE": "Si site", "optB86b-vdW": "Si site"}, "each route's highest saddle over the guest on its lowest site, eV": {"as an interstitial": {"r²SCAN": 8.58, "PBEsol": 8.46, "RPBE": 7.96, "optB86b-vdW": 8.09}, "by Mo vacancies": {"r²SCAN": 6.39, "PBEsol": 6.44, "RPBE": 5.83, "optB86b-vdW": 6.05}}, "lowest of these routes": {"r²SCAN": "by Mo vacancies", "PBEsol": "by Mo vacancies", "RPBE": "by Mo vacancies", "optB86b-vdW": "by Mo vacancies"}}, "Si-rich": {"lowest of these sites": {"r²SCAN": "Si site", "PBEsol": "Si site", "RPBE": "Si site", "optB86b-vdW": "Si site"}, "each route's highest saddle over the guest on its lowest site, eV": {"as an interstitial": {"r²SCAN": 7.25, "PBEsol": 6.98, "RPBE": 6.74, "optB86b-vdW": 6.86}, "by Mo vacancies": {"r²SCAN": 4.18, "PBEsol": 3.98, "RPBE": 3.79, "optB86b-vdW": 4.02}}, "lowest of these routes": {"r²SCAN": "by Mo vacancies", "PBEsol": "by Mo vacancies", "RPBE": "by Mo vacancies", "optB86b-vdW": "by Mo vacancies"}}}, "notes_on_the_results": {"doubts": ["The route as an interstitial has doubts, which its own record lists.", "The route by Mo vacancies has doubts, which its own record lists."]}, "run_times": ["r²SCAN relaxation of the perfect supercell, in our DFT code (128 atoms): 153 s on 16 vCPUs (Intel Xeon).", "r²SCAN single points at the full cutoff, on the fine mesh with a search for lower electronic states, and on the coarse mesh, in our DFT code, 8 runs (128 to 129 atoms): 40 to 68 s each on one H100.", "single points in PBEsol, RPBE, optB86b-vdW, in our DFT code, 4 runs (128 to 129 atoms): 12 to 33 s each on one H100.", "relaxations of a reference crystal or molecule in each functional, in our DFT code, 8 runs (1 to 8 atoms): 5 to 21 s each on 8 vCPUs (AMD EPYC).", "a search for single sites' forms with the learned potential PET-MAD-S 1.6, which only proposes structures, 2 runs (128 atoms): 77 to 85 s each on 4 vCPUs (Intel Xeon).", "r²SCAN relaxations of one site, in our DFT code, 2 runs (128 atoms): 131 to 152 s each on 8 vCPUs (AMD EPYC).", "a search for forms and paths with the learned potential PET-MAD-S 1.6, which only proposes structures, 2 runs (129 atoms): 3,949 to 5,576 s each on 8 vCPUs (AMD EPYC).", "a stretch of the search for the lowest path, which is many r²SCAN relaxations and elastic bands, in our DFT code (129 atoms): 1,978 s on one H100."]}